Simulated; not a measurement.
{"step": "AlCpI2* → AlCpI* + I*", "abbreviations": {"Cp": "cyclopentadienyl, C5H5"}, "face": "θ-CuAl₂(101)", "about": "Part of a network of reactions for the thermal atomic layer deposition of CuAl2 on itself. The slab was cut from the crystal at rev-vdW-DF2's lattice (a = 6.044, c = 4.870 Å), and is 6.3 Å thick, with its lowest 42% of atoms held and Al and Cu outermost. In rev-vdW-DF2 its surface energy is 20% above that of the lowest face that was tried, (001), at chemical potentials midway between those of the film's equilibria with its two neighbouring solids. In rev-vdW-DF2's tests of this slab with Cl, CO and an adatom, a finer k-mesh than the energies' moved an energy of adsorption by up to 0.03 eV (2.5%), a wider cell (where the site was the same) by 0.01 eV (1.1%), and more held layers by 0.11 eV (10.4%), where the percentages are of those energies' mean size. By rev-vdW-DF2's static energies this ending would take up more Al even at the film's Al-poor limit, so a lone fragment here binds to a face that would probably be partly covered. The film is taken to be this form of the crystal, though it may grow in another, or be amorphous.", "method": "Plane-wave PAW DFT in our DFT code. rev-vdW-DF2 made the structures and vibrations, from starts that learned potentials proposed, and r²SCAN+rVV10, optB88-vdW and RPBE are single points on those structures. optB88-vdW is close kin to rev-vdW-DF2, so their agreement shows little, and RPBE has no dispersion, so it binds large fragments too weakly. A star marks what is adsorbed. Each fragment is alone in its cell on a clean face, where a film that grows is crowded and rough. Energies are electronic, with no zero-point energy unless they say so. The slab is Al48Cu24, with its lowest 30 atoms held, in a cell of 1.41 nm² by 22.5 Å, with a dipole correction. Its k-mesh is 2×2 shifted for structures and 3×3 shifted for energies, which are extrapolated from a Gaussian smearing of 0.2 eV. Each energy had a search for lower electronic states. rev-vdW-DF2's also tested for a magnet, and the other methods have spin only where it found one. Wavenumbers are with the slab held still, so by the reduced mass the stretch of a bond to one of its atoms is too low, by up to about half where that atom is much the lighter. Reactants and products are each at their lowest found, and apart, from runs that aren't among those timed here. Free molecules and solids were relaxed in rev-vdW-DF2 too, in cells and meshes of their own, and each method has one cutoff for them and the slab. Atoms count as bonded within 1.22 times the sum of their covalent radii plus 0.1 Å, and hollows of different stacking aren't told apart.", "search": "The learned potential PET-MAD began 18 scans and 40 guesses with the bonds half made, and refined the lowest, which it also tried at 24 other places. Another learned potential climbed from 32 copies of the lowest tops. DFT tried 4 of the lowest paths, and a lower one may exist. Moves between sites and conformers are taken to be faster than the step. One calculator jumped between all these structures, which is the likely cause of any warning on its trajectory's energy.", "known_errors": ["Against 15 barriers of small molecules on Ru, Rh, Ir and NiAl, derived from measurements (three are those of functionals that match molecular beams, one of them RPBE), the mean absolute error was 0.41 eV (46% of the mean size) in rev-vdW-DF2, 0.50 (55%) in r²SCAN+rVV10, 0.35 (39%) in optB88-vdW and 0.16 (18%) in RPBE. On average rev-vdW-DF2 put the 7 from the gas 0.56 eV (77%) too low, the 5 splittings on the surface 0.29 eV (31%) too low and the 3 recombinations 0.28 eV (22%) too high. In rev-vdW-DF2, 29 differences between them of over 0.2 eV (0.87 on average) were 58% off, and 86% had the right sign. So rev-vdW-DF2 missed our pass mark (0.2 eV and 25%, with differences under 50% off and 85% right in sign). RPBE met it. Trends between faces are barely tested. No measured case had a halogen, a precursor or a large ligand, or was on Mo or a silicide.", "In all 26 whole reactions that were checked against tabulated enthalpies (of metal halides, carbonyls and RuO₄), all four methods put the way from the gaseous precursor to the film too far uphill, by a mean 1.6 to 1.9 eV a molecule (47% to 57% of the mean size). Their spread doesn't show this error, and how it's shared among the steps is unknown.", "A random 162 steps were searched again on PET-MAD alone, about three times as hard and from another seed. In rev-vdW-DF2 its top was over 0.1 eV lower (about 14% of a typical barrier) in 24, and that much higher in 11. Only 10 of the lower ones were converged saddles that lead to the products, and those were at most 0.5 eV lower.", "As a test of the program alone, VASP made r²SCAN+rVV10 single points on the same structures for 1099 steps of smaller fragments without spin. Its barriers differed from our DFT code's by a mean 0.004 eV (0.6% of their mean size), and by at most 0.03."], "outcome": "The top is a saddle that was converged on DFT's forces, with a negative curvature along its mode. DFT relaxations from its two sides gave the structures before and after it. Those could stop at 0.05 eV/Å, so either may be a shelf and no true minimum.", "top_above_the_reactants_eV": {"rev-vdW-DF2": 0.01, "r²SCAN+rVV10": 0.0, "optB88-vdW": 0.01, "RPBE": -0.01, "range": "0.02 eV, of values near zero (0.01 eV without RPBE)"}, "top_above_the_free_molecule_eV": {"rev-vdW-DF2": -1.95, "r²SCAN+rVV10": -2.09, "optB88-vdW": -2.02, "RPBE": -0.61, "range": "1.48 eV, 89% of their mean size (0.14 eV without RPBE)", "signs": "agree"}, "reaction_energy_eV": {"rev-vdW-DF2": 0.03, "r²SCAN+rVV10": -0.07, "optB88-vdW": 0.05, "RPBE": 0.0, "range": "0.12 eV, of values near zero (0.12 eV without RPBE)", "signs": "differ"}, "rates": {"about": "By transition-state theory, at kT/h over the highest in free energy of the top and the two sides, with no tunnelling, diffusion or count of equivalent paths. Where two fragments meet, a constant is per site, and is to be multiplied by both coverages. The adsorbate's atoms vibrate harmonically on a rigid slab, with imaginary modes and those under 50 cm⁻¹ raised to that, which understates the entropy of what is loosely bound.", "°C": [200, 300, 400], "forward": {"rev-vdW-DF2_zero_point_change_to_the_top_eV": -0.01, "rev-vdW-DF2_prefactor_over_the_top_at_300_°C_per_s": "3.4e+12", "log10_rate_constant_per_s": {"rev-vdW-DF2": [12.5, 12.5, 12.5], "r²SCAN+rVV10": [12.5, 12.6, 12.6], "optB88-vdW": [12.5, 12.5, 12.5], "RPBE": [12.7, 12.7, 12.7], "range": [0.2, 0.2, 0.2], "range_without_RPBE": [0.0, 0.1, 0.1]}}, "backward": {"rev-vdW-DF2_zero_point_change_to_the_top_eV": 0.0, "rev-vdW-DF2_prefactor_over_the_top_at_300_°C_per_s": "3.6e+12", "log10_rate_constant_per_s": {"rev-vdW-DF2": [12.7, 12.7, 12.7], "r²SCAN+rVV10": [11.7, 11.9, 12.0], "optB88-vdW": [13.0, 13.0, 12.9], "RPBE": [12.7, 12.7, 12.7], "range": [1.3, 1.1, 0.9], "range_without_RPBE": [1.3, 1.1, 0.9]}}, "from_the_gas": {"about": "Of an ideal gas that is trapped at every collision, and then either leaves or takes this step, on 15 sites a nm².", "collisions_per_site_and_s_at_10_Pa": [4300.0, 3900.0, 3600.0], "log10_chance_per_collision": {"rev-vdW-DF2": [0.0, 0.0, 0.0], "r²SCAN+rVV10": [0.0, 0.0, 0.0], "optB88-vdW": [0.0, 0.0, 0.0], "RPBE": [0.0, -0.2, -0.6], "range": [0.0, 0.2, 0.6], "range_without_RPBE": [0.0, 0.0, 0.0]}}}, "in_rev-vdW-DF2": {"apart": {"AlCpI2*": "Al to 1 Al and 1 Cu; I to 1 Al (×2)", "AlCpI*": "Al to 1 Al and 1 Cu; C to 1 Al", "I*": "I to 1 Al and 1 Cu"}, "along_the_path": {"before": {"eV_against_the_top_on_the_structures_mesh": -0.01, "parting_Al1–I13_Å": 2.87, "bonded": "Al to 1 Al and 1 Cu; I to 1 Al (×2)"}, "top": {"eV_against_the_top_on_the_structures_mesh": 0.0, "parting_Al1–I13_Å": 3.15, "bonded": "Al to 1 Al and 1 Cu; I to 1 Al (×2)"}, "after": {"eV_against_the_top_on_the_structures_mesh": -0.27, "parting_Al1–I13_Å": 4.41, "bonded": "Al to 1 Al and 1 Cu; I to 1 Al; I to 1 Al and 1 Cu"}}, "at_the_top": {"bonds_to_the_slab_Å": {"Al1–Cu(s)": [2.33], "Al1–Al(s)": [3.04], "I12–Al(s)": [2.99], "I13–Al(s)": [2.66]}, "own_bonds_Å": {"C2–C4": 1.39, "Al1–C6": 2.07, "C4–C6": 1.45, "Al1–C8": 2.54, "C6–C8": 1.45, "C2–C10": 1.43, "C8–C10": 1.4, "Al1–I12": 2.71, "Al1–I13": 3.15}, "bader_charge_e": -0.34, "bader_charges_e": {"Al1": 1.7, "C2": -0.07, "C4": -0.1, "C6": -0.5, "C8": -0.13, "C10": -0.12, "I12": -0.69, "I13": -0.67}, "work_function_eV": {"clean": 4.6, "with_it": 4.39}, "d_band_centre_of_the_bonded_atoms_when_clean_eV": -3.3, "largest_move_of_a_slab_atom_Å": 0.2, "wavenumbers_cm-1": "42i 20 26 35 49 55 68 70 86 110 116 157 160 254 415 587 619 736 751 778 819 822 859 890 979 989 1047 1057 1107 1237 1314 1363 1400 1456 3086 3097 3114 3131 3139", "structure_Å": "Al1 0.00 0.00 1.89; C2 1.33 2.80 2.61; H3 2.03 3.48 2.13; C4 1.64 1.57 3.17; H5 2.63 1.11 3.22; C6 0.42 0.97 3.67; H7 0.38 0.19 4.43; C8 -0.64 1.93 3.42; H9 -1.68 1.81 3.72; C10 -0.08 3.02 2.76; H11 -0.61 3.92 2.46; I12 -2.19 -1.48 2.51; I13 2.10 -2.28 2.46; Cu(s) 0.49 0.21 -0.37; Al(s) -0.86 2.25 0.03; Al(s) -3.76 -1.46 -0.03; Al(s) 2.12 -1.57 -0.10"}}, "notes": ["No barrier was sought between the gas and its adsorbed state.", "In optB88-vdW the top lies below the reactants or the products, so the barrier is only the rise to the higher of those."], "notes_on_the_results": {"doubts": ["The minimum just after the top lies 0.30 eV below the products apart, so the way back from there is that much higher."]}, "run_times": ["a search for a fragment's poses with the learned potential PET-MAD (85 atoms): 778 s on 16 vCPUs (AMD EPYC).", "a search for a step's saddles with the learned potential PET-MAD (85 atoms): 577 s on 16 vCPUs (Intel Xeon).", "rev-vdW-DF2 search for a saddle and its ends in our DFT code, with the learned potential PET-MAD choosing the steps, 2 runs (85 atoms): 352 to 923 s each on 16 vCPUs (AMD EPYC, Intel Xeon).", "rev-vdW-DF2 relaxation of a slab in our DFT code (72 atoms): 53 s on 16 vCPUs (Intel Xeon).", "rev-vdW-DF2 single point on a slab in our DFT code, with a search for lower electronic states, 3 runs (72 to 85 atoms): 18 to 434 s each on 16 vCPUs (AMD EPYC, Intel Xeon).", "r²SCAN+rVV10 single point on a slab in our DFT code, with a search for lower electronic states, 2 runs (72 to 85 atoms): 152 to 420 s each on 16 vCPUs (Intel Xeon).", "optB88-vdW single point on a slab in our DFT code, with a search for lower electronic states, 2 runs (72 to 85 atoms): 28 to 77 s each on 16 vCPUs (AMD EPYC, Intel Xeon).", "RPBE single point on a slab in our DFT code, with a search for lower electronic states, 2 runs (72 to 85 atoms): 21 to 38 s each on 16 vCPUs (AMD EPYC).", "searches for saddles and their ends with a learned potential, and not DFT (85 atoms): 27 s on one shared H100.", "rev-vdW-DF2 force constants of an adsorbate by finite differences in our DFT code, 3 runs (85 atoms): 249 to 716 s each on 16 vCPUs (AMD EPYC, Intel Xeon)."]}